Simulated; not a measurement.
{"film": "amorphous In₂O₃", "defect": "a proton", "series": "Protons in whole cells of amorphous In–Ga–Zn oxides, from film to film", "method": "Plane-wave PAW DFT in our DFT code, at the one k-point (¼, ¼, ¼) and at the film's own fixed lattice. r²SCAN found the structures, with the middle of a smooth cutoff at 330 eV in the searches and then at 540 eV. HSE06, DD-PBE0 and HISS are single points at those structures, at 510 eV. DD-PBE0 has 1/ε∞ = 0.243 of exact exchange, by the film's calculated ε∞, and HISS is a double range-separated hybrid. An even number of electrons was relaxed without spin, and then tested for a lower magnetic state in r²SCAN, but not in the hybrids. \"HSE06, relaxed\" has each structure converged again in HSE06. The search alone was at the k-point (½, ½, ½). A site is named by the metals about its O in the perfect film. The proton was relaxed from three starts on every O, and from more on the lower ones, with no anneal of the film. The hydride was relaxed in holes throughout the cell, and again about the lowest. A minimum or a hop wasn't kept if its atoms that move over 0.5 Å are 20 or more, and form a chain across the cell, and so join their own images. A glass can relax for good when it's disturbed. So at low or limiting minima the defect was undone and the film relaxed, and any gain of over 0.05 eV was added back there, and at each minimum that is nearer to that film than to the first. That test can miss a gain, so a low site may still owe some of its depth to one. It can also find a gain that a form hadn't taken, which puts that form too high. H⁻ was also searched at a few single sites of the same cell, at (¼, ¼, ¼) and with its hops. The lowest of those forms count too where, after tests for a chain and for a gain, they lie clearly under the others in r²SCAN or in a hybrid's single point. At −1, H was also searched throughout the cell as a hydroxyl beside two electrons that metals trap, mostly by drawing two metals together as the O between them made way. That search was at (¼, ¼, ¼), and passed over any form whose undoing left the glass itself lower. Each such form has its own correction for images. It had no hops, so how fast it arises is unknown. The table's energies are r²SCAN single points at 540 eV on the search's structures. An O's lowest minimum may also be one that the search for hops came upon, and the low sites were searched hardest. The cell's lowest were relaxed again at 540 eV. A linear fit of ours, of the hybrids' energies to interatomic distances, then picked any further minima of charge +1 that a hybrid might put under the lowest, and up to three of those were converged too. One was passed over if it lay in another relaxed film, or if its own or a neighbour's undoing showed a gain in r²SCAN, or by that fit one of over half its depth in a hybrid. No value is the fit's. A formation energy has the Fermi level at the same method's conduction edge, with the atoms at rest, counts O from ½O₂ and H from ½H₂, and has Kumagai and Oba's correction for a charge's images, as the mean over the cell's converged structures at that charge. The level is the Fermi level at which the lowest forms that were found at the two charges tie, wherever they lie in the cell. It's counted from that edge, so one in the gap is negative. Lengths, charges and harmonic wavenumbers are r²SCAN's. In, Ga and Zn count as bonded to O within 2.65, 2.35 and 2.5 Å, and to H within 2.45, 2.2 and 2.25. A bond to O is broken or made if it passes that by 0.15 Å on both sides.", "film's_making": "The film is modelled by 7 cubic, periodic and stoichiometric cells of 180 atoms, with no surface and no hydrogen of their own. A learned potential cooled each from a melt, at 30 K/ps from 1,900 to 700 K, at no pressure. Most compositions were cooled more slowly, but those like this one then tend to crystallise. 5 more of this film's cells were dropped for beginning to crystallise. r²SCAN relaxed the cells to zero pressure, though a cube keeps a shear stress of about 1 GPa, and aged them: it put a vacancy (neutral, and +2) or a proton at each O, or a hydride beside each metal atom, relaxed, undid that and relaxed again, and kept any form that was over 0.04 eV lower with no O–O or metal–metal bond. A wider search can still find lower ones. A sputtered or ALD film isn't made so, and its structure may differ.", "known_errors": "In six cells of different compositions, r²SCAN's search for the proton went on with more starts at every O and about 70% more hops, which lowered the lowest site in one, by 0.06 eV. An anneal by a learned potential, of 32 ps at up to 900 K, then led to a deeper site in two, by 0.12 and 0.18 eV (9 and 15% of the long-range barrier), or in all six, by up to 0.5, if changes that span the cell count. None of those cells was of lowered density. Some of a site's depth in a hybrid may be a gain of the film's that r²SCAN lacks. The remaining tests were of defects at single sites in such films. Forms in five compositions were relaxed again in cells eight times as large, in r²SCAN at the lower cutoff and with no new search. Some bare vacancies then gave their electrons to the band, and fell by 0.4 to 1.5 eV (30% of r²SCAN's gap or more), so the small cell can hold forms that a film wouldn't. They were all three neutral ones whose filled level lay within 0.3 eV of the conduction edge, three of 13 from there to 0.7, and seven of nine at +1 within 0.6, but none of 13 deeper forms. With electrons kept at the defect, 39 levels moved by 0.05 eV (root mean square; 4% of that gap), and 81 formation energies by 0.06, but 20 others, in which more than five atoms move over 0.5 Å, by 0.18 (15%). At the same structures, 16 r²SCAN levels differed in VASP by 0.04 eV, and 40 formation energies by 0.07 (root mean squares; 3 and 5% of the gap). From each method's conduction edge, 29 levels lay on average 0.57 eV higher in r²SCAN than in the RPA with G₀W₀'s edge, and 0.40 higher in HSE06 (19 and 14% of G₀W₀'s gap). DD-PBE0's and HISS's differed from the RPA's by 2 and 5% of it (root mean squares), though their gaps are 17% wider. Those tests were made before the hydroxyl was searched at −1. With about twice the starts its energy stayed within 0.05 eV at 17 of 24 sites, fell at six, by up to 0.3 eV (about 25% of r²SCAN's gap), and rose at one, by 0.4. A site then also starts from the whole cell's other minima, which lowered about one in eight, by a median of 0.3 eV and up to 1.2. Others may be missed by as much. In cells eight times as large, 20 forms with two electrons trapped beside one H were relaxed again too. Five of the nine whose filled level lay over r²SCAN's conduction edge or within 0.3 eV of it gave them to the band, but none of 11 deeper ones. With their electrons kept, their levels moved by 0.05 eV (root mean square; 3% of r²SCAN's gap). With the hydroxyl, 13 r²SCAN levels differed in VASP by 0.02 eV (2% of the gap), and 11 lay on average 0.57 eV over the RPA's, HSE06's 0.36 over, DD-PBE0's 0.04 under and HISS's 0.06 over (19, 12, 1 and 2% of G₀W₀'s gap). The correction for images puts its whole charge at the H, which by a model of two point charges lowers its level by about 0.02 eV.", "lab_check": "We found no measured thermodynamic level or formation energy of this defect in an amorphous film, so those and their trends with composition are unchecked. r²SCAN and HSE06 make H a shallow donor in crystalline ZnO, In₂O₃ and β-Ga₂O₃, as H or muonium is observed to be, while DD-PBE0 and HISS put its (+1/−1) level 0.3 eV under β-Ga₂O₃'s conduction edge. In dense amorphous InGaZnO₄ each method makes the lowest H⁺ stabler than the lowest H⁻ up to the conduction edge, in all eight cells, and in HSE06 no neutral atom was stable at any of 58 sites, as measured carriers and muons imply. A hydroxyl beside two trapped electrons, which was searched after that check, is stabler than the cell's lowest H⁺ at the edge in one of them in DD-PBE0 and HISS, and in none in r²SCAN or HSE06. With no bar set, H⁻'s filled level there (at the 50 or so sites where it stood out from the valence band) was on average 27% shallower in HSE06 than a measured state that grows with H but may be OH's, and 3 to 6% deeper in HISS and DD-PBE0. Five of hydrogen's harmonic wavenumbers in crystalline ZnO and In₂O₃ were 5.3% from measured ones in r²SCAN (root mean square, with the stretches' anharmonicity taken out), which just misses our bar of 5%. HSE06's gap of amorphous InGaZnO₄ is 21% under measured ones, and DD-PBE0's and HISS's are 8 to 9% over.", "cell": {"name": "cell 3", "atoms": "In72 O108", "side_Å": 13.46, "film's_density_g/cm³": 6.77, "defects_per_cm³": "4e+20"}, "table_in_r²SCAN": {"columns": "the O and its metals; and at its lowest minimum, H's distances to that O and to the next in Å, the furthest move of an atom of the film in Å, and the energy. Energies are in eV, over the table's lowest.", "rows": ["72 In4 0.974 2.21 1.2 1.07", "73 In4 0.970 2.18 0.5 0.94", "74 In4 0.984 1.75 0.5 1.02", "75 In4 0.986 1.83 1.4 0.44", "76 In4 1.044 1.52 0.3 1.86", "77 In4 0.999 1.69 0.3 1.12", "78 In3 0.989 1.78 0.5 0.58", "79 In4 1.018 1.54 0.7 1.32", "80 In4 1.001 1.76 0.3 1.41", "81 In3 0.990 1.81 0.4 0.71", "82 In4 0.978 2.17 0.6 0.88", "83 In3 0.976 2.09 0.4 0.79", "84 In3 0.969 2.56 0.2 0.99", "86 In4 1.002 1.75 0.3 1.08", "87 In4 0.997 1.82 0.6 1.29", "88 In4 0.979 2.23 1.1 1.44", "89 In3 0.985 1.98 0.9 0.30", "90 In4 0.971 2.00 0.5 1.18", "91 In4 1.008 1.65 0.7 0.92", "92 In4 0.999 1.76 0.8 0.59", "93 In4 0.979 1.79 0.4 1.55", "94 In4 0.965 2.57 1.2 0.80", "95 In3 0.994 1.85 0.5 0.49", "96 In4 0.980 1.94 0.7 1.30", "97 In4 0.986 1.99 0.7 1.06", "98 In3 1.011 1.62 0.9 0.66", "99 In4 1.001 1.70 0.5 1.31", "100 In3 0.973 2.62 0.5 0.60", "101 In4 1.008 1.67 0.4 1.45", "102 In4 0.989 1.95 0.6 0.53", "103 In4 0.984 2.04 0.3 1.26", "104 In4 0.974 1.95 0.8 0.96", "105 In3 0.999 1.77 0.8 0.59", "106 In4 1.006 1.72 2.0 1.07", "107 In4 1.001 1.67 0.5 1.27", "108 In4 0.997 1.63 0.7 1.18", "109 In3 0.996 1.71 0.2 0.00", "110 In4 0.981 1.98 0.5 1.67", "111 In3 1.052 1.44 0.6 0.32", "112 In4 1.010 1.61 0.4 0.43", "113 In3 0.995 1.73 0.6 1.02", "114 In3 0.972 2.29 1.5 1.02", "115 In3 0.998 1.66 0.7 0.65", "116 In3 1.034 1.51 0.8 0.88", "117 In4 0.982 1.81 0.5 1.38", "118 In4 0.984 1.94 0.9 1.71", "119 In4 0.986 1.79 0.7 0.88", "120 In4 1.003 1.71 0.5 1.11", "121 In4 0.988 1.70 0.4 1.00", "122 In4 1.060 1.48 0.7 1.03", "123 In3 0.983 2.15 0.3 0.41", "124 In4 1.019 1.54 0.7 0.95", "125 In3 1.031 1.50 0.5 0.30", "126 In3 0.982 1.89 0.5 0.47", "127 In3 0.991 1.77 0.3 0.76", "128 In4 0.982 1.96 0.4 0.65", "129 In3 0.972 2.46 0.4 1.03", "130 In3 0.977 2.09 0.3 0.78", "131 In3 0.996 1.74 0.3 0.11", "132 In4 1.011 1.63 0.7 0.12", "133 In3 0.981 1.93 0.7 0.47", "134 In5 1.016 1.59 0.4 1.16", "135 In3 1.021 1.53 0.5 1.27", "136 In4 1.058 1.43 0.4 1.53", "137 In3 0.970 2.45 0.5 0.51", "138 In3 0.970 2.54 0.2 0.87", "139 In4 0.980 2.13 0.6 1.48", "140 In4 0.987 2.10 0.8 1.51", "141 In4 1.009 1.63 0.8 0.88", "142 In4 0.982 1.85 1.2 0.59", "143 In4 0.984 1.69 0.4 0.89", "144 In4 0.971 2.13 0.5 0.84", "145 In4 0.975 2.25 1.6 0.62", "146 In4 0.991 1.94 0.6 0.72", "147 In4 0.989 2.01 0.9 0.87", "148 In3 1.020 1.69 0.5 0.61", "150 In4 1.070 1.35 0.6 1.41", "151 In3 0.971 2.38 0.4 1.22", "152 In3 1.011 1.60 0.4 0.70", "153 In4 0.979 1.97 0.7 1.38", "154 In4 1.028 1.54 0.7 1.60", "155 In4 1.079 1.42 0.8 0.73", "156 In4 0.971 1.92 0.3 0.42", "157 In4 1.014 1.61 0.4 0.83", "158 In3 1.035 1.53 0.7 0.24", "159 In4 0.981 1.71 0.5 1.33", "160 In4 1.024 1.54 0.5 1.14", "161 In4 0.981 1.87 0.5 1.33", "162 In4 1.012 1.59 0.6 0.96", "163 In4 1.015 1.56 0.5 1.30", "164 In4 1.000 1.62 0.3 2.18", "165 In3 1.015 1.65 0.3 0.20", "166 In3 0.967 2.29 0.2 0.97", "167 In3 0.977 1.97 0.4 1.00", "168 In4 0.983 2.07 1.5 1.12", "170 In4 0.990 1.74 0.4 1.25", "171 In3 0.970 2.49 0.2 0.45", "172 In4 0.988 1.93 0.6 1.06", "173 In3 0.993 1.67 0.7 0.08", "174 In4 0.978 1.96 0.9 0.34", "175 In4 0.969 2.79 0.4 0.75", "176 In3 0.988 1.85 1.1 0.80", "177 In4 1.004 1.65 0.6 1.09", "178 In3 0.983 1.89 0.5 0.73", "179 In3 0.980 1.97 0.3 1.20"], "mean_eV": 0.93, "standard_deviation_eV": 0.41, "mean_by_metals_eV": {"In3": "0.65 at 38 sites", "In4": "1.08 at 66 sites"}}, "O_on_which_no_minimum_was_kept": {"In3": 2, "In4": 1}, "cell's_gap_eV": {"r²SCAN": 0.95, "HSE06": 1.92, "DD-PBE0": 2.54, "HISS": 2.86, "HSE06, relaxed": 2.01}, "lowest_at_charge_+1": [{"site": "O 109 (In3)", "its_metals_in_the_perfect_film_(and_how_many_O_each_has)": "In at 2.08 Å (5 O), In at 2.08 Å (5 O), In at 2.30 Å (6 O)", "hydrogen_is": "a hydroxyl", "hydrogen": [{"nearest_O_Å": 0.996, "next_O_Å": 1.71, "between_those_O_Å": 2.68, "nearest_O's_metals": "In at 2.20 Å (5 O), In at 2.21 Å (5 O), In at 2.62 Å (6 O)", "Bader_charge_e": 0.61}], "H's_wavenumbers_cm⁻¹": [3134, 1140, 940], "film's_change": {"furthest_move": "In by 0.22 Å"}, "atoms_within_3.5_Å_xyz": "H 0.00 0.00 0.00; O 0.48 0.86 0.12; O -0.34 -1.66 -0.26; In 2.47 0.28 -0.61; In -0.83 2.50 -0.55; O -0.73 -0.66 2.58; O 1.26 -0.03 -2.47; In 1.27 0.05 2.48; O -2.34 1.55 0.60; In -2.40 -1.49 -0.81; In 0.71 -2.18 -2.05; In 0.01 -2.98 1.27; O -1.26 -1.38 -2.72; O 2.65 -1.79 -0.91; In -1.77 1.23 2.60; In -0.61 0.68 -3.29; O 3.06 0.56 1.45; O 0.29 1.84 2.92", "formation_energy_eV": {"r²SCAN": -1.87, "HSE06": -1.75, "DD-PBE0": -1.48, "HISS": -1.41, "HSE06, relaxed": -1.71}}, {"site": "O 173 (In3)", "its_metals_in_the_perfect_film_(and_how_many_O_each_has)": "In at 2.07 Å (5 O), In at 2.09 Å (6 O), In at 2.22 Å (6 O)", "hydrogen_is": "a hydroxyl", "hydrogen": [{"nearest_O_Å": 0.993, "next_O_Å": 1.67, "between_those_O_Å": 2.66, "nearest_O's_metals": "In at 2.10 Å (5 O), In at 2.11 Å (6 O)", "Bader_charge_e": 0.61}], "H's_wavenumbers_cm⁻¹": [3123, 1198, 914], "film's_change": {"furthest_move": "O by 0.66 Å", "move_over_0.5_Å": "1 O", "bonds_broken": "1 In–O", "bonds_made": "1 In–O"}, "atoms_within_3.5_Å_xyz": "H 0.00 0.00 0.00; O -0.79 -0.36 -0.48; O 1.21 0.68 0.93; In -0.33 -0.18 -2.52; In -2.50 0.07 0.69; O 1.66 -0.56 -1.97; In 0.83 -0.49 2.59; In 0.22 2.60 0.96; In 2.14 -1.78 -0.43; O 1.20 -2.19 1.37; O -1.35 -0.70 2.44; O -1.70 1.92 1.66; O -0.37 2.93 -1.02", "formation_energy_eV": {"r²SCAN": -1.78, "HSE06": -1.75, "DD-PBE0": -1.47, "HISS": -1.51, "HSE06, relaxed": -1.7}}], "lowest_H⁻_at_charge_−1,_from_177_starts": [{"hydrogen_is": "H on metal", "hydrogen": [{"nearest_O_Å": 2.473, "its_metals": "In at 1.86 Å (5 O), In at 1.92 Å (5 O)", "Bader_charge_e": -0.45}], "H's_wavenumbers_cm⁻¹": [1560, 800, 732], "film's_change": {"furthest_move": "O by 1.10 Å", "move_over_0.5_Å": "6 O and 2 In", "bonds_broken": "6 In–O", "bonds_made": "6 In–O"}, "atoms_within_3.5_Å_xyz": "H 0.00 0.00 0.00; In -0.52 1.70 -0.55; In -0.69 -1.55 0.91; O 0.10 -0.27 2.46; O -0.01 -2.29 -1.06; O -2.18 0.17 -1.47; O 1.37 2.31 0.60; O 0.27 1.17 -2.48; In -0.66 -0.86 -2.67; O -1.81 2.16 1.05; In 1.84 1.00 2.33; O 3.05 0.07 0.86; O -2.53 -0.59 1.85; In 2.93 1.43 -0.65; In -1.51 1.21 2.86", "formation_energy_eV": {"r²SCAN": 1.27, "HSE06": 1.3, "DD-PBE0": 1.01, "HISS": 0.99, "HSE06, relaxed": 1.28}}, {"hydrogen_is": "H on metal", "hydrogen": [{"nearest_O_Å": 2.317, "its_metals": "In at 1.73 Å (4 O), In at 2.00 Å (5 O)", "Bader_charge_e": -0.41}], "H's_wavenumbers_cm⁻¹": [1869, 778, 439], "film's_change": {"furthest_move": "O by 1.75 Å", "move_over_0.5_Å": "3 O and 1 In", "bonds_broken": "3 In–O", "bonds_made": "4 In–O"}, "atoms_within_3.5_Å_xyz": "H 0.00 0.00 0.00; In 0.94 -0.89 -1.15; In 0.59 0.89 1.69; O -1.34 1.65 0.93; O -2.29 -1.39 0.63; O -0.82 -0.39 2.74; O 1.94 2.15 0.50; O 0.23 -2.89 -0.60; O -0.65 -1.31 -2.61; In -2.30 -1.40 -1.39; In -1.96 2.07 -1.12; In -0.83 -2.58 1.49; O 2.06 -0.45 2.38; O 2.80 -1.56 -0.39; O -0.10 2.78 -1.72; O 2.11 0.10 -2.58; In -2.77 0.29 1.99", "formation_energy_eV": {"r²SCAN": 1.28, "HSE06": 1.15, "DD-PBE0": 0.87, "HISS": 0.68, "HSE06, relaxed": 1.11}, "notes": ["It came from the search at a single site, whose runs are in that one's record.", "The film doesn't go back once this form is undone, but in r²SCAN stays 1.18 eV over where it began, which could hide a gain of its own."]}, {"hydrogen_is": "H on metal", "hydrogen": [{"nearest_O_Å": 2.457, "its_metals": "In at 1.85 Å (5 O), In at 1.90 Å (5 O)", "Bader_charge_e": -0.45}], "H's_wavenumbers_cm⁻¹": [1638, 870, 752], "film's_change": {"furthest_move": "O by 0.63 Å", "move_over_0.5_Å": "1 O", "bonds_broken": "2 In–O"}, "atoms_within_3.5_Å_xyz": "H 0.00 0.00 0.00; In -1.06 -0.77 -1.30; In -0.26 1.49 1.14; O 0.18 -2.42 -0.37; O -0.84 -0.35 2.29; O 0.24 2.46 -0.73; O 0.42 0.14 -2.58; O 1.62 0.94 2.01; In 2.03 -1.87 0.43; O -2.74 -0.94 0.14; In 2.02 1.30 -1.71; O -2.20 1.23 -1.58; O 2.94 -0.16 -0.43; In -1.87 -2.19 1.66; O -2.24 2.26 1.20", "formation_energy_eV": {"r²SCAN": 1.58, "HSE06": 1.5, "DD-PBE0": 1.22, "HISS": 1.15, "HSE06, relaxed": 1.44}}], "level_(+1/−1)_with_H⁻_alone_at_−1,_from_the_conduction_edge_eV": {"r²SCAN": 1.57, "HSE06": 1.45, "DD-PBE0": 1.17, "HISS": 1.1, "HSE06, relaxed": 1.41}, "methods_agree_on_its_sign": true, "lowest_hydroxyls_beside_two_trapped_electrons_at_charge_−1,_from_375_starts": [{"hydrogen_is": "a hydroxyl", "hydrogen": [{"nearest_O_Å": 0.995, "next_O_Å": 1.67, "between_those_O_Å": 2.64, "nearest_O's_metals": "In at 2.17 Å (5 O), In at 2.33 Å (6 O), In at 2.43 Å (5 O)", "Bader_charge_e": 0.61}], "trapped_electrons": {"of_the_highest_filled_level": "In with 4 O has 25% (and gains 0.72 e), In with 5 O has 11% (and gains 0.28 e)", "closest_of_those_metals": "In–In at 2.83 Å, against 3.27 in the perfect film"}, "H's_wavenumbers_cm⁻¹": [3125, 1097, 1030], "film's_change": {"furthest_move": "O by 1.77 Å", "move_over_0.5_Å": "4 O and 1 In", "bonds_broken": "3 In–O", "bonds_made": "3 In–O"}, "atoms_within_3.5_Å_xyz": "H 0.00 0.00 0.00; O 0.50 0.84 0.20; O -0.46 -1.58 -0.30; In 2.42 0.35 -0.69; In 1.16 0.23 2.34; O -2.37 1.17 0.48; In -1.08 2.42 -0.75; O 1.21 0.01 -2.53; O -0.79 -0.47 2.67; In -2.48 -1.10 -0.81; In 0.55 -2.10 -2.10; In -0.12 -2.89 1.22; O 2.51 -1.72 -0.96; O 1.71 -2.00 2.02; In -0.73 0.90 -3.12; O -1.36 -1.31 -2.77; O 3.01 0.67 1.39; In -1.86 1.37 2.49; O 0.21 2.09 2.78", "formation_energy_eV": {"r²SCAN": -0.27, "HSE06": -0.38, "DD-PBE0": -0.66, "HISS": -0.61, "HSE06, relaxed": -0.42}, "notes": ["Here, in r²SCAN, the highest filled level lies over the conduction edge or within 0.3 eV of it, so in a larger cell the band may take its electrons.", "The film doesn't go back once this form is undone, but in r²SCAN stays 1.18 eV over where it began, which could hide a gain of its own."]}, {"hydrogen_is": "a hydroxyl", "hydrogen": [{"nearest_O_Å": 0.993, "next_O_Å": 1.74, "between_those_O_Å": 2.73, "nearest_O's_metals": "In at 2.27 Å (4 O), In at 2.32 Å (5 O), In at 2.34 Å (5 O)", "Bader_charge_e": 0.61}], "trapped_electrons": {"of_the_highest_filled_level": "In with 4 O has 18% (and gains 0.60 e), In with 4 O has 14% (and gains 0.49 e)", "closest_of_those_metals": "In–In at 2.83 Å, against 3.67 in the perfect film"}, "H's_wavenumbers_cm⁻¹": [3190, 1120, 992], "film's_change": {"furthest_move": "O by 1.72 Å", "move_over_0.5_Å": "10 O and 5 In", "bonds_broken": "9 In–O", "bonds_made": "14 In–O"}, "atoms_within_3.5_Å_xyz": "H 0.00 0.00 0.00; O 0.52 0.56 -0.63; O -1.12 -1.01 0.88; In -1.01 2.32 -0.76; In 2.69 0.25 0.13; In 0.49 -0.31 -2.73; O 2.05 -1.96 0.21; In 0.15 -2.78 0.61; O 1.95 0.46 2.05; O -1.09 2.31 1.34; In -3.00 -0.79 0.01; O -2.80 1.08 -1.21; In 0.56 1.88 2.68", "formation_energy_eV": {"r²SCAN": -0.01, "HSE06": 0.18, "DD-PBE0": -0.12, "HISS": 0.26, "HSE06, relaxed": 0.13}, "notes": ["Here, in r²SCAN, the highest filled level lies over the conduction edge or within 0.3 eV of it, so in a larger cell the band may take its electrons.", "The film doesn't go back once this form is undone, but in r²SCAN stays 1.12 eV over where it began, which could hide a gain of its own."]}], "that_level_with_the_lower_of_H⁻_and_a_hydroxyl_beside_two_trapped_electrons_eV": {"r²SCAN": 0.8, "HSE06": 0.68, "DD-PBE0": 0.41, "HISS": 0.45, "HSE06, relaxed": 0.64}, "methods_agree_on_that_one's_sign": true, "note_on_it": "In r²SCAN it rests on a shallow trap, whose electrons the band may take in a larger cell.", "notes": ["The defect was undone at 55 minima of charge +1, and the film gained under 0.05 eV at each."], "run_times": ["rough r²SCAN relaxations of a search, in our DFT code, 183 runs (180 to 181 atoms): 156 to 3,779 s each on 4 vCPUs (AMD EPYC, Intel Xeon).", "r²SCAN single points at the search's sites, with the search for lower states, in our DFT code, 5 runs (181 atoms): 43 to 118 s each on one H200.", "r²SCAN relaxation and single point, in our DFT code, 10 runs (180 to 181 atoms): 12 to 24 s each on one H200.", "single points in HSE06, DD-PBE0, HISS, with the search for lower states, in our DFT code, 22 runs (180 to 181 atoms): 38 to 65 s each on one H200.", "HSE06 relaxation and single point, in our DFT code, 10 runs (180 to 181 atoms): 22 to 33 s each on one H200.", "rough r²SCAN relaxations of a search, in our DFT code (180 atoms): 66 s on 8 vCPUs (AMD EPYC).", "single points in r²SCAN, HSE06, DD-PBE0, HISS, with the search for lower states, in our DFT code (180 atoms): 130 s on one H200.", "single points in HSE06, with the search for lower states, in our DFT code (180 atoms): 45 s on one H200.", "the whole cell's rough r²SCAN force constants, by finite differences, in our DFT code, 19 runs (181 atoms): 153 to 225 s each on one H200.", "r²SCAN saddle search and single point, in our DFT code, 12 runs (181 atoms): 13 to 23 s each on one H200.", "HSE06 saddle search and single point, in our DFT code, 12 runs (181 atoms): 30 to 46 s each on one H200.", "the molecule H₂ in each method, in our DFT code (2 atoms): 69 s on one H200.", "r²SCAN saddle search and single point, in our DFT code, 7 runs (181 atoms): 255 to 320 s each on 8 vCPUs (AMD EPYC).", "single points in HSE06, DD-PBE0, HISS, with the search for lower states, in our DFT code, 9 runs (181 atoms): 42 to 60 s each on one H100.", "HSE06 saddle search and single point, in our DFT code, 7 runs (181 atoms): 33 to 43 s each on one H100.", "the whole cell's rough r²SCAN force constants, by finite differences, in our DFT code, 7 runs (181 atoms): 161 to 182 s each on one H100.", "r²SCAN force constants by finite differences, in our DFT code, 9 runs (181 atoms): 11 to 20 s each on one H200.", "r²SCAN relaxation and single point, in our DFT code, 4 runs (180 to 181 atoms): 222 to 528 s each on 8 vCPUs (AMD EPYC, Intel Xeon).", "HSE06 relaxation and single point, in our DFT code, 2 runs (181 atoms): 24 to 27 s each on one H100.", "r²SCAN force constants by finite differences, in our DFT code, 2 runs (181 atoms): 443 to 924 s each on 8 vCPUs (AMD EPYC, Intel Xeon)."]}